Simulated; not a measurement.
{"formula": "Pd2PbBi", "space_group": "Cmc2_1", "property": "electric field gradients and quadrupole couplings", "method": {"name": "r²SCAN", "program": "our DFT code", "known_error": "In our tests on 74 crystals, 83 quadrupole couplings of various elements lay typically 10% from the measured ones, and within 25% four times in five, though small ones can be far off."}, "notes": ["The gradients are for atoms at rest. Vzz is the tensor's principal value of largest size. A coupling is the size of eQVzz/h, for the isotope's tabulated quadrupole moment Q (Stone, IAEA, INDC(NDS)-0833, 2021, and for Bi arXiv:2503.19488). A site's number counts its element's sites in the structure's order. The gradients are calculated with harder PAW data than usual, which can change the gradients at elements other than Bi by about a tenth.", "Spin–orbit coupling is left out, which can move the gradients at and beside Pb and Bi. In our tests it moved some heavy elements' by next to nothing, and Bi's in Bi₂Se₃ by over half."], "caution": "Some of these results are doubtful; see the notes after them.", "values": {"sites": {"Pd1": {"Vzz_1e21_V_per_m2": 2.54, "asymmetry": 0.82, "isotope": "105Pd", "quadrupole_coupling_size_MHz": 40.6, "highest_NQR_line_MHz": 11.0}, "Pd2": {"Vzz_1e21_V_per_m2": 2.49, "asymmetry": 0.84, "isotope": "105Pd", "quadrupole_coupling_size_MHz": 39.7, "highest_NQR_line_MHz": 10.8}, "Pd3": {"Vzz_1e21_V_per_m2": 3.26, "asymmetry": 0.47, "isotope": "105Pd", "quadrupole_coupling_size_MHz": 52.0, "highest_NQR_line_MHz": 15.0}, "Pb1": {"Vzz_1e21_V_per_m2": 6.33, "asymmetry": 0.87}, "Pb2": {"Vzz_1e21_V_per_m2": 14.5, "asymmetry": 0.78}, "Bi": {"Vzz_1e21_V_per_m2": -15.3, "asymmetry": 0.61, "Vzz_axis": "at 26° to its shortest bond (to Pd)", "isotope": "209Bi", "quadrupole_coupling_size_MHz": 157, "highest_NQR_line_MHz": 25.3}}}, "structure": {"cell": {"a": 8.734, "b": 7.281, "c": 10.649}, "sites": [["Pd", "4a", 0, 0.0839, 0], ["Pd", "4a", 0, 0.3285, 0.4958], ["Pd", "8b", 0.2457, 0.3769, 0.6693], ["Pb", "4a", 0, 0.1207, 0.731], ["Pb", "4a", 0, 0.3663, 0.2243], ["Bi", "8b", 0.2264, 0.3775, 0.9464]], "relaxed_in": "r²SCAN", "starting_structure": "a calculated one from the Materials Project"}, "ground_state": {"method": "r²SCAN", "program": "our DFT code", "energy_above_hull_meV_per_atom": 16, "magnetic_order": "none"}, "notes_on_the_results": {"notes": ["By Löwdin's projections, Bi's p orbital along the axis of Vzz holds 1.07 electrons, and the two across it 1.00 each on average. These counts move charge from anions to cations, so they compare only between sites with like neighbours, and to about 0.03 electron. In our tests an imbalance of under 0.2 electron followed the gradient poorly.", "The gradient at Pd1, Pd2 and Pd3 is what is left of large parts that cancel. In our repeats of gradients over 0.3 × 10²¹ V/m² that passed our other checks, our DFT code's and VASP's sizes differed by over a quarter at 3 of 36 sites of Pd and 12 of 55 of Pt.", "At Pd1, Pd2, Pd3, Pb1 and Pb2, a coarser mesh of k-points may change the gradient by up to a quarter, or by 0.04 × 10²¹ V/m² where it is small.", "Where the asymmetry is near 1, Vzz's sign and axis say little.", "The remaining notes are on the crystal's structure and ground state.", "The crystal lies 16 meV per atom above another structure of this formula, one built by analogy with a form of Pd₂SnBi, in space group Pmmn."]}, "run_times": {"this_property": ["Our DFT code, r²SCAN single point with electric field gradients, 2 runs (16 atoms, 800 eV cutoff): 1.7 min (288 k-points) and 1.8 min (640 k-points) on 16 vCPUs.", "Our DFT code, r²SCAN single point (16 atoms, 288 k-points): 25 s on 16 vCPUs (AMD EPYC).", "Together these used 64 vCPU-minutes."]}}